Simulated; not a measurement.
{"formula": "CaRh4P3", "space_group": "P4/mmm", "property": "relaxed structure and formation energy", "method": {"name": "r²SCAN", "program": "dft", "known_error": "On compounds other than oxides and halides in our tests, it missed measured formation enthalpies by 0.06 eV per atom and volumes by 1.6% on average. Its competing phases and elements may have used any of our builds. Put on one zero, their energies agreed within 0.13 meV per atom in nine of ten, but about one magnetic run in fifty ended in another state."}, "notes": ["A learned potential took the relaxation's first steps, and DFT finished it. No distortion of lower symmetry was looked for, except any that an order of spins or orbitals brings, so the crystal may be unstable against one.", "The hull is built from a list of measured and predicted phases of these elements, in the same method. Most of those were relaxed by a learned potential and then loosely by DFT, which in a few left the potential's cell as it was.", "In our tests the cohesive energies of 22 transition metals missed by 0.4 eV per atom on average, and a compound carries its elements' errors in proportion.", "The states at the Fermi level are averaged over about 0.1 eV.", "A label such as P1 counts that element's sites, in the structure's order.", "The formation energy is relative to fcc Ca, fcc Rh and black P (measured enthalpies usually start from red P or else from white P, which lies higher).", "Our list of phases has no other structure of this formula, so none was compared."], "structure": {"cell": {"a": 3.962, "c": 7.624}, "sites": [["Ca", "1a", 0, 0, 0], ["Rh", "4i", 0, 0.5, 0.3167], ["P", "1b", 0, 0, 0.5], ["P", "2h", 0.5, 0.5, 0.1535]], "relaxed_in": "r²SCAN", "before_relaxation": {"source": "a calculated one from the Alexandria database", "space_group": "P4/mmm", "cell": {"a": 3.997, "c": 7.65}, "sites": [["Ca", "1a", 0, 0, 0], ["Rh", "4i", 0, 0.5, 0.3158], ["P", "1b", 0, 0, 0.5], ["P", "2h", 0.5, 0.5, 0.1516]]}}, "values": {"formation_energy_eV_per_atom": -0.999, "energy_above_hull_meV_per_atom": 5, "cohesive_energy_eV_per_atom": 5.25, "band_gap_eV": 0.0, "states_at_fermi_level_per_eV_per_atom": 0.35, "unenhanced_sommerfeld_coefficient_mJ_per_K2_per_mol_of_atoms": 0.82, "density_g_per_cm3": 7.56, "volume_Å3_per_atom": 14.96, "magnetic_order": "none", "dimensions_of_bonding": 3, "is_polar": false, "nearest_neighbours_Å": {"Rh–P": 2.34, "Ca–P": 3.04}, "neighbours": {"Ca": "8 P at 3.04 Å", "Rh": "4 P (2 at 2.34 and 2 at 2.42 Å) and 5 Rh (1 at 2.79 and 4 at 2.80 Å) [RhP₄ tetrahedron, angles 108 to 116°]", "P1": "8 Rh at 2.42 Å", "P2": "4 Rh at 2.34 Å, 1 P at 2.34 Å and 4 Ca at 3.04 Å"}, "shortest_distances_of_other_pairs_Å": {"Ca–Rh": 3.12, "Ca–Ca": 3.96}, "lowest_mixture_of_other_formulas": [{"formula": "CaRh2P2", "space_group": "P3_221", "share_of_atoms": 0.625, "formation_energy_eV_per_atom": -1.1, "structure_is_by_analogy": true}, {"formula": "Rh2P", "space_group": "Fm-3m", "share_of_atoms": 0.375, "formation_energy_eV_per_atom": -0.844, "structure_is_from": "the Materials Project"}], "energy_above_that_mixture_meV_per_atom": 5}, "notes_on_the_results": {"notes": ["Through its 8 P, Ca shares faces with 4 Ca, edges with 4 Ca and 8 Rh, and corners with 16 Rh. Through its 4 P, Rh shares edges with 2 Ca and 5 Rh, and corners with 4 Ca and 10 Rh (Rh–P–Rh 109 to 180°).", "The relaxed crystal is itself among the listed phases, one from Alexandria.", "No lower state came from starting with parallel spins."]}, "run_times": {"relaxation_and_ground_state": ["The learned potential PET-MAD, first guess at the structure, which DFT may not use (8 atoms): 19 s on 4 vCPUs (AMD EPYC).", "r²SCAN single point, 5 runs (8 atoms): from 4 s (294 k-points, light settings) to 14 s (294 k-points, spin-polarised, light settings) on 4 vCPUs (AMD EPYC), summing to 39 s.", "r²SCAN relaxation (8 atoms, 294 k-points, 6 steps): 13 s on 4 vCPUs (AMD EPYC).", "r²SCAN single point with band energies (8 atoms, 384 k-points, bands at 186 k-points): 18 s on 4 vCPUs (AMD EPYC).", "Together these used 5.9 vCPU-minutes."]}}